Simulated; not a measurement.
{"formula": "MnPdPtO6", "space_group": "P-31c", "property": "altermagnetism and spin splitting", "method": {"name": "r²SCAN", "program": "dft", "known_error": "Its classing of a given order agreed with a second analysis for all 137 antiferromagnets in our tests, so it is as sure as the calculated order and structure."}, "notes": ["These values belong to the calculated collinear order, which may well not be the real one, and another order would have others.", "The values leave out spin–orbit coupling.", "The remaining notes are on the crystal's structure and ground state.", "r²SCAN can choose the wrong magnetic order, or give one to a crystal that really has none."], "caution": "The crystal's structure or ground state is in some doubt; see the notes after the results.", "structure": {"cell": {"a": 5.022, "c": 8.227}, "sites": [["Mn", "2b", 0, 0, 0], ["Pd", "2c", "1/3", "2/3", 0.25], ["Pt", "2d", "2/3", "1/3", 0.25], ["O", "12i", -0.0001, 0.3311, 0.6198]], "relaxed_in": "r²SCAN", "starting_structure": "a calculated one from the Alexandria database"}, "values": {"is_altermagnet": false, "largest_spin_moment_within_a_sphere_μB": 2.45, "best_other_order_less_best_altermagnet_meV_per_magnetic_atom": -5.7}, "ground_state": {"method": "r²SCAN", "program": "dft", "energy_above_hull_meV_per_atom": 139, "magnetic_order": "antiferromagnetic"}, "notes_on_the_results": {"notes": ["In the calculated order, spins are opposed in all of the Mn–Mn pairs at 4.11 Å and in 2/3 at 5.02 Å. The real crystal's pattern can be another.", "It isn't an altermagnet, since a translation takes one spin's atoms to the other's, which makes the two spins' bands the same at every k-point. Of the orders that were searched, the best altermagnet lies 5.7 meV per Mn higher. That compares the best order of each sort on the structure and k-points of the search's rougher runs, and so leaves out what each gains by relaxing.", "The remaining notes are on the crystal's structure and ground state.", "A non-collinear magnetic order, of which none was calculated, is likely to be lower.", "The ground state's band edges weren't searched for again with spin–orbit coupling, so its gap with that may be too wide.", "Without a U, the gap in r²SCAN of a compound with moments on an open d shell can be several times too narrow."]}}